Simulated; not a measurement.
{"formula": "C14H9IN2", "space_group": "P-1", "property": "orbital make-up of the electronic states", "method": {"name": "r²SCAN+rVV10, with Löwdin's projections of the states", "program": "our DFT code", "known_error": "In our tests on 61 crystals, our DFT code and VASP agreed within 0.05 eV on a centre and 1 point on a share nine times in ten, but another choice of orbitals often changes a share by 10 to 60% of itself, and typically moves a centre by 0.1 eV, or by 0.3 for an early metal's d and 0.7 for a metal's p."}, "notes": ["Our DFT code projects the states on free atoms' orbitals, made orthogonal by Löwdin's method, and our own script averages over energy, so counts and shares are approximate.", "A shell's centre is the mean energy of the middle 80% of its filled states, over all its element's atoms, and its marks are the means around their 10% and 90% points. Its count includes its share of the bonds, so a formally empty shell has one too.", "Energies are from the valence-band top, and states are counted down to −12 eV. A shell may have gaps between its marks, so its centre is a mean and needn't be a level. Weight in a distant band can pull a mark far out, and the centre too.", "The shares of the highest filled and the lowest empty state are means over any states that are degenerate with them. Those within 0.3 eV can differ, since a flatter band nearby can outweigh that state.", "The rest of the states lies in shells that aren't named, such as most elements' outer s, or in no orbital, as between the atoms.", "These states are calculated without spin–orbit coupling, which would split I 5p.", "The remaining notes are on the crystal's structure and ground state.", "In a crystal of molecules, the gap in r²SCAN+rVV10 was typically 35 to 45% narrower than by G₀W₀ in our tests."], "caution": "Some of these results are doubtful; see the notes after them.", "structure": {"cell": {"a": 4.047, "b": 11.338, "c": 13.416, "alpha": 71.2, "beta": 90.4, "gamma": 83.82}, "sites": [["C", "2i", 0.0055, 0.3408, 0.377], ["C", "2i", 0.0196, 0.1676, 0.5789], ["C", "2i", 0.1333, 0.7098, 0.4401], ["C", "2i", 0.134, 0.6231, 0.5417], ["C", "2i", 0.1548, 0.2187, 0.3971], ["C", "2i", 0.1638, 0.1321, 0.498], ["C", "2i", 0.198, 0.2435, 0.9726], ["C", "2i", 0.2237, 0.3639, 0.9739], ["C", "2i", 0.2781, 0.0865, 0.8845], ["C", "2i", 0.3154, 0.2088, 0.887], ["C", "2i", 0.3625, 0.4498, 0.8902], ["C", "2i", 0.4057, 0.7443, 0.2841], ["C", "2i", 0.4629, 0.294, 0.8029], ["C", "2i", 0.4818, 0.415, 0.8061], ["H", "2i", 0.0028, 0.5921, 0.7016], ["H", "2i", 0.0337, 0.0996, 0.6577], ["H", "2i", 0.0858, 0.1765, 0.0361], ["H", "2i", 0.1341, 0.3902, 0.0405], ["H", "2i", 0.2505, 0.528, 0.5565], ["H", "2i", 0.2795, 0.0369, 0.5147], ["H", "2i", 0.3785, 0.5446, 0.8905], ["H", "2i", 0.4086, 0.5196, 0.2592], ["H", "2i", 0.4263, 0.8414, 0.2802], ["N", "2i", 0.243, 0.9879, 0.8808], ["N", "2i", 0.274, 0.6677, 0.3613], ["I", "2i", 0.3727, 0.1648, 0.2746]], "relaxed_in": "r²SCAN+rVV10", "starting_structure": "a measured one from the Crystallography Open Database"}, "values": {"filled_shells": {"C 2p": {"electrons_per_atom": 2.8, "centre_eV": -5.08, "lower_mark_eV": -9.9, "upper_mark_eV": -1.4}, "H 1s": {"electrons_per_atom": 0.7, "centre_eV": -6.11, "lower_mark_eV": -10.1, "upper_mark_eV": -3.2}, "N 2p": {"electrons_per_atom": 3.5, "centre_eV": -3.58, "lower_mark_eV": -7.0, "upper_mark_eV": -1.1}, "I 5p": {"electrons_per_atom": 4.9, "centre_eV": -1.61, "lower_mark_eV": -4.3, "upper_mark_eV": -0.3}}, "shares_within_0.3_eV_of_the_valence_band_top_percent": {"C 2p": 55, "I 5p": 33, "N 2p": 9, "H 1s": 1, "the rest": 2}, "shares_within_0.3_eV_of_the_conduction_band_bottom_percent": {"C 2p": 73, "N 2p": 23, "I 5p": 1, "the rest": 3}, "shares_of_the_highest_filled_state_percent": {"C 2p": 66, "I 5p": 20, "N 2p": 11, "H 1s": 1, "the rest": 2}, "shares_of_the_lowest_empty_state_percent": {"C 2p": 73, "N 2p": 23, "I 5p": 1, "the rest": 3}}, "ground_state": {"method": "r²SCAN+rVV10", "program": "our DFT code", "energy_above_hull_meV_per_atom": 298, "magnetic_order": "none"}, "notes_on_the_results": {"notes": ["What a shell has below the lowest energy that is counted, as in the 2s bands of N, O and F, is left out, so its count can be short. That limit may run through a band here, so the marks and centres of H 1s may depend on it."]}, "run_times": {"this_property": ["Our DFT code, r²SCAN+rVV10 single point with density of states (52 atoms, 54 k-points, 420-point k-mesh for the density of states): 2.9 min on 16 vCPUs (AMD EPYC)."]}}